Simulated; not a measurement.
{"formula": "UAl", "space_group": "Pmma", "property": "orbital make-up of the electronic states", "method": {"name": "r²SCAN, with Löwdin's projections of the states", "program": "our DFT code", "known_error": "In our tests on 61 crystals, our DFT code and VASP agreed within 0.05 eV on a centre and 1 point on a share nine times in ten, but another choice of orbitals often changes a share by 10 to 60% of itself, and typically moves a centre by 0.1 eV, or by 0.3 for an early metal's d and 0.7 for a metal's p."}, "notes": ["Our DFT code projects the states on free atoms' orbitals, made orthogonal by Löwdin's method, and our own script averages over energy, so counts and shares are approximate.", "A shell's centre is the mean energy of the middle 80% of its filled states, over all its element's atoms, and its marks are the means around their 10% and 90% points. Its count includes its share of the bonds, so a formally empty shell has one too.", "Energies are from the Fermi level, and states are counted down to −12 eV, or −17 for U 6d and Al 3p. A shell may have gaps between its marks, so its centre is a mean and needn't be a level. Weight in a distant band can pull a mark far out, and the centre too.", "In reality the 5f states of U are much changed by spin–orbit coupling and by correlation, which are left out, so their figures are only a rough guide.", "Densities of states are of both spins, and are converged to about 5%, except beside narrow peaks and in dips. Those at the Fermi level are averaged over about 0.1 eV, so beside a steep edge they take in its tail.", "The rest of the states lies in shells that aren't named, such as most elements' outer s, or in no orbital, as between the atoms. Most metals' empty p shells aren't projected on, so their neighbours' counts and shares take in part of that weight.", "The d shell of U is wide enough to take in part of the neighbours' states, so its weight in the filled states and at the Fermi level can be too high.", "The remaining notes are on the crystal's structure and ground state.", "A partly filled 5f shell has several states in r²SCAN, and a calculation can end in one that is up to 0.1 eV per atom above the lowest, with another gap and another ranking of the magnetic orders. In our tests, r²SCAN's volumes for metals with moments on uranium ran from 4% too small to 7% too large.", "DFT can miss strong correlation in the 5f bands of uranium, so the real states at the Fermi level may be quite different."], "caution": "The crystal's structure or ground state is in some doubt; see the notes after the results.", "values": {"filled_shells": {"U 6d": {"electrons_per_atom": 2.8, "centre_eV": -3.02, "lower_mark_eV": -6.3, "upper_mark_eV": -0.8}, "U 5f": {"electrons_per_atom": 3.2, "centre_eV": -1.11, "lower_mark_eV": -2.7, "upper_mark_eV": -0.2}, "Al 3p": {"electrons_per_atom": 1.8, "centre_eV": -3.06, "lower_mark_eV": -6.5, "upper_mark_eV": -0.9}}, "states_at_the_fermi_level_per_eV_per_atom": 1.14, "mean_states_per_eV_per_atom_in_ranges_from_the_fermi_level": {"−1.5 to 0 eV": 1.09, "−0.3 to 0 eV": 1.0, "0 to 0.3 eV": 1.27, "0 to 1.5 eV": 1.94}, "shares_at_the_fermi_level_percent": {"U 5f": 70, "U 6d": 17, "Al 3p": 8, "the rest": 5}, "states_at_the_fermi_level_per_eV_per_atom_of_its_element": {"U 6d": 0.39, "U 5f": 1.6, "Al 3p": 0.18}}, "structure": {"cell": {"a": 4.69, "b": 2.804, "c": 5.604}, "sites": [["U", "2e", 0.25, 0, 0.1077], ["Al", "2f", 0.25, 0.5, 0.6178]], "relaxed_in": "r²SCAN", "starting_structure": "a calculated one from the Alexandria database"}, "ground_state": {"method": "r²SCAN", "program": "our DFT code", "energy_above_hull_meV_per_atom": 7, "magnetic_order": "antiferromagnetic"}, "notes_on_the_results": {"notes": ["Within 1.5 eV of the Fermi level the density of states, per eV and atom and averaged over about 0.1 eV, is highest (2.75) at +1.10 eV. Within 1.5 eV of the Fermi level it is lowest (0.91) at −1.20 eV.", "The remaining notes are on the crystal's structure and ground state.", "The ground state's moments on uranium are the spins alone, without the orbital moments that spin–orbit coupling brings. The real moments on uranium, and their order, may be quite different, and in many such metals they vanish.", "Only some starts reach its moments, and DFT often gives such a metal moments that the real one lacks, so this one's may not be real."]}, "run_times": {"this_property": ["Our DFT code, r²SCAN single point with density of states (4 atoms, 728 k-points, 3,864-point k-mesh for the density of states, spin-polarised): 56 s on 16 vCPUs (Intel Xeon)."]}}